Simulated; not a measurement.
{"formula": "Y2ScAs2", "space_group": "P4/mbm", "property": "optical response and colour of a metal", "method": {"name": "r²SCAN", "program": "dft", "known_error": "In our tests on 21 metals, its reflectance near 633 nm missed the measured one by 4 percentage points in the median, but by 19 to 28 in copper, TiN and AuAl₂, and in an earlier test by 38 in VN."}, "notes": ["The spectrum is that of independent particles, without local fields or spin–orbit coupling. The free electrons' damping isn't calculated, but taken as 0.1 eV. The transitions between bands are smeared by 0.1 eV, and their lifetimes, which would smooth peaks and dips, are left out.", "A reflectance is a flat surface's at normal incidence, and the colour is that of its mirror reflection in daylight. They and ε are means over polarisations. The film is free-standing and has that mean ε, and the sunlight is AM1.5G. The sphere is far smaller than the wavelength, and a value for a range is a mean over photon energy.", "These are the figures of the magnetic order that is given, and can change much with that order. The plasma energy and colour can be far off if the moments are false.", "The lowest plasmon is taken as the first energy at which ε₁ rises through zero with an ε₂ under 2, or under 5 if that zero is sharp. The strongest peak of energy loss can lie far higher. Over 8 eV ε₁ often grazes zero, so the plasmon can be many eV wide, and another zero could have counted. Its energy hasn't been tested against measurement."], "caution": "The crystal's structure or ground state is in some doubt; see the notes after the results.", "structure": {"cell": {"a": 7.55, "c": 3.993}, "sites": [["Y", "4g", 0.1557, 0.6557, 0], ["Sc", "2b", 0, 0, 0.5], ["As", "4h", 0.3463, 0.8463, 0.5]], "relaxed_in": "r²SCAN", "starting_structure": "a calculated one from the Alexandria database"}, "values": {"unscreened_plasma_energy_of_free_electrons_eV": 2.19, "polarisation_of_plasmon_and_onset": "none, as they are those of the mean ε", "lowest_plasmon_eV": 16.29, "interband_onset_eV": null, "reflectance_percent": {"450 nm": 39, "550 nm": 38, "633 nm": 41, "650 nm": 41}, "permittivity_at_633_nm": {"ε1": 8.5, "ε2": 13}, "interband_ε2": {"0.5 eV": 19, "0.75 eV": 11, "1 eV": 14, "1.25 eV": 13, "1.5 eV": 9.9, "2 eV": 13, "3 eV": 12, "5 eV": 11}, "colour_CIELAB": {"L*": 69, "a*": 2, "b*": 0, "C*": 2}, "sunlight_absorbed_by_an_opaque_piece_percent": 59, "daylight_through_a_10_nm_film_percent": 35, "width_of_hyperbolic_range_eV": 0.0, "absorption_of_a_small_sphere_in_water_um2_per_um3": {"400 to 700 nm": 12, "700 to 1350 nm": 5.6}, "mean_interband_ε2_from_800_to_2500_nm": 13}, "ground_state": {"method": "r²SCAN", "program": "dft", "energy_above_hull_meV_per_atom": 82, "magnetic_order": "ferromagnetic"}, "notes_on_the_results": {"notes": ["The mean ε₁ first rises through zero at 0.61 eV, but with an ε₂ of 15 that is too damped to count as a plasmon. The lowest zero that is sharp, or has little loss, is the plasmon at 16.29 eV.", "Up to 8 eV, the mean ε₂ of the transitions between bands has local peaks of 15 at 1.1 eV, 13 at 1.9 eV and 11 at 4.9 eV. It is already over 1 at 0.3 eV, the lowest energy that is looked at, so no onset is given. A clear window, in which it stays under 1 just above the plasmon, is looked for only where the plasmon lies under 5 eV.", "At 633 nm, depending on the polarisation, it reflects 42% across c and 39% along c, a contrast of 3 points.", "The absorption of a small sphere of it in water has no strong, clear peak between 0.5 and 5 eV, but rises to 42 μm² per μm³ by 5 eV. The sphere's plasmon needs ε₁ near −3.5 and a small ε₂.", "From 3.76 eV to 4.08 eV, ε₁ is negative for one polarisation and positive for another, and that is the widest of several such stretches. But to count as hyperbolic it has to be larger in size than ε₂ in both, and no such range is 0.05 eV wide. Within that stretch it comes nearest at 3.92 eV, where ε is 3.9 + 11i across c and −1.6 + 11i along c.", "The remaining notes are on the crystal's structure and ground state.", "DFT often gives a metal weak moments that the real one lacks, so this one's may not be real."]}, "run_times": {"this_property": ["r²SCAN single point with independent-particle optics (10 atoms, 400 k-points, 200-point k-mesh for the optics, 161 bands, k·p interpolation between the k-points, spin-polarised): 1.9 min on 16 vCPUs (Intel Xeon)."]}}